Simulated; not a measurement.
{"formula": "KCaBr3", "space_group": "Pnma", "property": "orbital make-up of the electronic states", "method": {"name": "r²SCAN+rVV10, with Löwdin's projections of the states", "program": "our DFT code", "known_error": "In our tests on 61 crystals, our DFT code and VASP agreed within 0.05 eV on a centre and 1 point on a share nine times in ten, but another choice of orbitals often changes a share by 10 to 60% of itself, and typically moves a centre by 0.1 eV, or by 0.3 for an early metal's d and 0.7 for a metal's p."}, "notes": ["Our DFT code projects the states on free atoms' orbitals, made orthogonal by Löwdin's method, and our own script averages over energy, so counts and shares are approximate.", "A shell's centre is the mean energy of the middle 80% of its filled states, over all its element's atoms, and its marks are the means around their 10% and 90% points. Its count includes its share of the bonds, so a formally empty shell has one too.", "Energies are from the valence-band top, and states are counted down to −17 eV. A shell may have gaps between its marks, so its centre is a mean and needn't be a level. Weight in a distant band can pull a mark far out, and the centre too.", "The shares of the highest filled and the lowest empty state are means over any states that are degenerate with them. Those within 0.3 eV can differ, since a flatter band nearby can outweigh that state.", "The empty d shell of Ca is projected on for the shares, and not for the counts.", "The d shell of Ca is wide enough to take in part of the neighbours' states, so its weight in the filled states can be too high.", "These states are calculated without spin–orbit coupling, which would split Br 4p.", "The remaining notes are on the crystal's structure and ground state.", "The gap of a halide in r²SCAN+rVV10 is typically 25 to 35% too narrow, by our tests."], "caution": "Some of these results are doubtful; see the notes after them.", "values": {"filled_shells": {"K 3p": {"electrons_per_atom": 6.0, "centre_eV": -11.54, "lower_mark_eV": -11.6, "upper_mark_eV": -11.5}, "Br 4p": {"electrons_per_atom": 5.8, "centre_eV": -0.89, "lower_mark_eV": -1.8, "upper_mark_eV": -0.2}}, "shares_within_0.3_eV_of_the_valence_band_top_percent": {"Br 4p": 98, "Ca 3d": 1, "the rest": 1}, "shares_within_0.3_eV_of_the_conduction_band_bottom_percent": {"Ca 3d": 16, "Br 4p": 2, "the rest": 83}, "shares_of_the_highest_filled_state_percent": {"Br 4p": 99, "the rest": 1}, "shares_of_the_lowest_empty_state_percent": {"Ca 3d": 3, "the rest": 97}}, "structure": {"cell": {"a": 8.004, "b": 10.889, "c": 7.442}, "sites": [["K", "4c", 0.086, 0.25, 0.4676], ["Ca", "4a", 0, 0, 0], ["Br", "4c", 0.4703, 0.25, 0.6145], ["Br", "8d", 0.1927, 0.5562, 0.6842]], "relaxed_in": "r²SCAN+rVV10", "starting_structure": "a calculated one from the Materials Cloud three-dimensional crystals database, as copied in the data set Massive Atomic Diversity"}, "ground_state": {"method": "r²SCAN+rVV10", "program": "our DFT code", "energy_above_hull_meV_per_atom": 9, "magnetic_order": "none"}, "notes_on_the_results": {"notes": ["The highest energy at which K 3p holds most of the states is −11.46 eV, and the next band begins 9.00 eV above that.", "The rest of the states lies in shells that aren't named, such as most elements' outer s, or in no orbital, as between the atoms. At the conduction-band bottom it is so large that the named shells are a poor description. Most metals' empty p shells aren't projected on, so their neighbours' counts and shares take in part of that weight.", "The remaining notes are on the crystal's structure and ground state.", "The crystal lies 9 meV per atom above another structure of this formula, one from the Materials Project in space group Cmcm."]}, "run_times": {"this_property": ["Our DFT code, r²SCAN+rVV10 single point with density of states, 2 runs (20 atoms, 36 k-points, 280-point k-mesh for the density of states): 38 to 40 s each on 16 vCPUs (AMD EPYC).", "Of these, the runs added for the analysis of the shells (methods run: r²SCAN+rVV10) used 11 vCPU-minutes.", "Of these, the runs added for the analysis of the band edges (methods run: r²SCAN+rVV10) used 10 vCPU-minutes.", "A calculation may also rest on runs that weren't added for it."]}}